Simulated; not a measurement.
{"formula": "Ca2GaSn2", "space_group": "P4/mbm", "property": "relaxed structure and formation energy", "method": {"name": "r²SCAN", "program": "dft", "known_error": "On alloys and other crystals with few anions or none in our tests, it missed measured formation enthalpies by 0.05 eV per atom and volumes by 1.5% on average. Its competing phases and elements may have used any of our builds. Put on one zero, their energies agreed within 0.13 meV per atom in nine of ten, but about one magnetic run in fifty ended in another state."}, "notes": ["A learned potential took the relaxation's first steps, and DFT finished it. No distortion of lower symmetry was looked for, except any that an order of spins or orbitals brings, so the crystal may be unstable against one.", "The values with spin–orbit coupling rest on a further run, with no atom moved. All the others leave it out.", "The hull is built from a list of measured and predicted phases of these elements, in the same method. Most of those were relaxed by a learned potential and then loosely by DFT, which in a few left the potential's cell as it was.", "The states at the Fermi level are averaged over about 0.1 eV.", "The formation energy is relative to fcc Ca, α-Ga and grey Sn.", "Our list of phases has no other structure of this formula, so none was compared.", "r²SCAN puts grey tin, the reference for Sn, about 0.1 eV per atom too far below white tin, the metal (against the real difference in Mehl et al., arXiv:2010.07168). So a metal's formation energy can be about 0.1 eV too high for each Sn atom, as our fit to measured intermetallics also finds, with a wide scatter. That changes its energy above the hull only where elemental Sn is a competing phase."], "structure": {"cell": {"a": 7.522, "c": 4.807}, "sites": [["Ca", "4g", 0.1695, 0.6695, 0], ["Ga", "2b", 0, 0, 0.5], ["Sn", "4h", 0.3622, 0.8622, 0.5]], "relaxed_in": "r²SCAN", "before_relaxation": {"source": "a calculated one from the Alexandria database", "space_group": "P4/mbm", "cell": {"a": 7.596, "c": 4.821}, "sites": [["Ca", "4g", 0.1688, 0.6688, 0], ["Ga", "2b", 0, 0, 0.5], ["Sn", "4h", 0.3619, 0.8619, 0.5]]}}, "values": {"formation_energy_eV_per_atom": -0.519, "energy_above_hull_meV_per_atom": 138, "cohesive_energy_eV_per_atom": 3.22, "band_gap_eV": 0.0, "states_at_fermi_level_per_eV_per_atom": 0.43, "unenhanced_sommerfeld_coefficient_mJ_per_K2_per_mol_of_atoms": 1.03, "density_g_per_cm3": 4.73, "volume_Å3_per_atom": 27.2, "magnetic_order": "none", "formation_energy_with_spin_orbit_eV_per_atom": -0.52, "band_gap_with_spin_orbit_eV": 0.0, "states_at_fermi_level_with_spin_orbit_per_eV_per_atom": 0.44, "dimensions_of_bonding": 3, "is_polar": false, "nearest_neighbours_Å": {"Ga–Sn": 2.92, "Ca–Sn": 3.16}, "neighbours": {"Ca": "6 Sn (2 at 3.16 and 4 at 3.34 Å), 5 Ca (1 at 3.61 and 4 at 3.95 Å) and 4 Ga at 3.69 Å", "Ga": "4 Sn at 2.92 Å and 8 Ca at 3.69 Å", "Sn": "2 Ga at 2.92 Å, 1 Sn at 2.93 Å and 6 Ca (2 at 3.16 and 4 at 3.34 Å)"}, "lowest_mixture_of_other_formulas": [{"formula": "CaGaSn", "space_group": "P6_3/mmc", "share_of_atoms": 0.6, "formation_energy_eV_per_atom": -0.595, "structure_is_from": "the Materials Project"}, {"formula": "CaSn", "space_group": "Cmcm", "share_of_atoms": 0.4, "formation_energy_eV_per_atom": -0.75, "structure_is_from": "the Materials Project"}], "energy_above_that_mixture_meV_per_atom": 138}, "notes_on_the_results": {"notes": ["No moments survive from a start with parallel spins."]}, "run_times": {"relaxation_and_ground_state": ["The learned potential PET-MAD, first guess at the structure, which DFT may not use (10 atoms): 10 s on 4 vCPUs (Intel Xeon).", "r²SCAN single point, 4 runs (10 atoms): from 13 s (45 k-points, spin-polarised) to 25 s (128 k-points, spin-polarised, light settings) on 4 vCPUs (Intel Xeon), summing to 76 s.", "r²SCAN relaxation (10 atoms, 144 k-points, 5 steps): 11 s on 16 vCPUs (Intel Xeon).", "r²SCAN single point with band energies (10 atoms, 160 k-points, bands at 108 k-points): 20 s on 16 vCPUs (Intel Xeon).", "r²SCAN single point with density of states (10 atoms, 64 k-points, 512-point k-mesh for the density of states): 50 s on 4 vCPUs (Intel Xeon).", "r²SCAN+SOC single point with density of states (10 atoms, 64 k-points, 512-point k-mesh for the density of states): 13 s on 16 vCPUs (AMD EPYC).", "Together these used 21 vCPU-minutes."]}}